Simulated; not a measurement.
{"formula": "CoZnIn", "space_group": "Pmmm", "property": "relaxed structure and formation energy", "method": {"name": "r²SCAN", "program": "dft", "known_error": "On magnetic metals in our tests, it missed measured formation enthalpies by 0.08 eV per atom and volumes by 2% on average. Its competing phases and elements may have used any of our builds. Put on one zero, their energies agreed within 0.13 meV per atom in nine of ten, but about one magnetic run in fifty ended in another state."}, "notes": ["A learned potential took the relaxation's first steps, and DFT finished it. No distortion of lower symmetry was looked for, except any that an order of spins or orbitals brings, so the crystal may be unstable against one.", "The hull is built from a list of measured and predicted phases of these elements, in the same method. Most of those were relaxed by a learned potential and then loosely by DFT, which in a few left the potential's cell as it was.", "In our tests the cohesive energies of 22 transition metals missed by 0.4 eV per atom on average, and a compound carries its elements' errors in proportion.", "The states at the Fermi level are averaged over about 0.1 eV.", "Our list of phases has no other structure of this formula, so none was compared.", "r²SCAN puts the magnetic metals Cr, Fe and Co too low in energy beside many of their compounds, so one that has been made can seem unstable, most of all where that element is among its competing phases. In our tests, the formation energies of CoSb, Co₂P, Zr₂Co, HfCo₂, FeGe, FeSi and Cr₃Si lay about 0.1 to 0.2 eV per atom above measured ones, but those of Pt's alloys with Cr or Fe (CrPt₃, FePt, FePt₃ and Fe₃Pt) lay about as far below.", "r²SCAN can give a metal moments that are too large, or that the real one lacks, and can choose the wrong order."], "values": {"formation_energy_eV_per_atom": 0.037, "energy_above_hull_meV_per_atom": 90, "cohesive_energy_eV_per_atom": 2.83, "band_gap_eV": 0.0, "states_at_fermi_level_per_eV_per_atom": 0.28, "unenhanced_sommerfeld_coefficient_mJ_per_K2_per_mol_of_atoms": 0.67, "density_g_per_cm3": 7.78, "volume_Å3_per_atom": 17.02, "magnetic_order": "antiferromagnetic", "kind_of_order_is_decided_in_this_method": true, "net_moment_μB_per_formula_unit": 0.0, "dimensions_of_bonding": 3, "is_polar": false, "nearest_neighbours_Å": {"Co–Zn": 2.5, "Co–In": 2.61}, "neighbours": {"Co": "4 Zn at 2.50 Å, 4 In at 2.61 Å and 2 Co at 2.82 Å", "Zn": "4 Co at 2.50 Å, 2 Zn at 2.82 Å and 4 In at 3.01 Å", "In": "4 Co at 2.61 Å, 2 In at 2.82 Å and 4 Zn at 3.01 Å"}, "lowest_mixture_of_other_formulas": [{"formula": "Co2ZnIn5", "space_group": "P4_2/m", "share_of_atoms": 0.533, "formation_energy_eV_per_atom": -0.041, "structure_is_from": "OQMD"}, {"formula": "Co2Zn3", "space_group": "P4_132", "share_of_atoms": 0.444, "formation_energy_eV_per_atom": -0.069, "structure_is_from": "our own calculations"}, {"formula": "Co", "share_of_atoms": 0.022}], "energy_above_that_mixture_meV_per_atom": 90}, "structure": {"cell": {"a": 2.822, "b": 4.129, "c": 4.383}, "sites": [["Co", "1a", 0, 0, 0], ["Zn", "1f", 0.5, 0.5, 0], ["In", "1d", 0.5, 0, 0.5]], "relaxed_in": "r²SCAN", "before_relaxation": {"source": "a calculated one from the Alexandria database", "space_group": "Pmmm", "cell": {"a": 2.825, "b": 4.139, "c": 4.435}, "sites": [["Co", "1a", 0, 0, 0], ["Zn", "1f", 0.5, 0.5, 0], ["In", "1d", 0.5, 0, 0.5]]}}, "notes_on_the_results": {"notes": ["The formation energy is relative to ferromagnetic fcc Co (lower in r²SCAN than its usual form), hcp Zn and tetragonal In.", "It has no gap, as the valence and conduction bands overlap, by at least 0.49 eV."]}, "run_times": {"relaxation_and_ground_state": ["The learned potential PET-OMat, first guess at the structure, which DFT may not use (3 atoms): 11 s on 4 vCPUs (AMD EPYC).", "r²SCAN single point, 17 runs: from 6 s (3 atoms, 648 k-points, light settings) to 20 s (6 atoms, 864 k-points, spin-polarised) on 4 vCPUs (AMD EPYC), summing to 3.0 min.", "r²SCAN relaxation, 3 runs (3 atoms, 756 k-points): from 11 s to 22 s (both of those: spin-polarised, 5 steps) on 4 vCPUs (AMD EPYC), summing to 45 s.", "r²SCAN relaxation, 4 runs: from 10 s (6 atoms, 400 k-points, spin-polarised, 4 steps) to 18 s (6 atoms, 400 k-points, spin-polarised, 5 steps) on 16 vCPUs (AMD EPYC), summing to 53 s.", "r²SCAN single point with band energies, 4 runs (6 atoms, 864 k-points, spin-polarised): from 9 s (bands at 17 k-points) to 29 s (bands at 1,169 k-points) on 16 vCPUs (AMD EPYC), summing to 60 s.", "Together these used 46 vCPU-minutes."]}}